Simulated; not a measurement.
{"step": "IrH(PF3)4* → Ir(PF3)4* + H*", "face": "Ir(111)", "about": "Part of a network of reactions for the thermal atomic layer deposition of Ir on itself. The slab was cut from the crystal at rev-vdW-DF2's lattice (a = 3.859 Å), and is 11.1 Å thick, with its lowest 67% of atoms held. In rev-vdW-DF2's tests of this slab with Cl, CO and an adatom, a finer k-mesh than the energies' moved an energy of adsorption by up to 0.02 eV (1.0%), a wider cell (where the site was the same) by 0.05 eV (2.3%), and more held layers by 0.06 eV (2.9%), where the percentages are of those energies' mean size.", "method": "Plane-wave PAW DFT in our DFT code. rev-vdW-DF2 made the structures and vibrations, from starts that learned potentials proposed, and r²SCAN+rVV10, optB88-vdW and RPBE are single points on those structures. optB88-vdW is close kin to rev-vdW-DF2, so their agreement shows little, and RPBE has no dispersion, so it binds large fragments too weakly. A star marks what is adsorbed. Each fragment is alone in its cell on a clean face, where a film that grows is crowded and rough. Energies are electronic, with no zero-point energy unless they say so. The slab is Ir150, with its lowest 100 atoms held, in a cell of 1.61 nm² by 30 Å, with a dipole correction. Its k-mesh is 2×2 shifted for structures and 3×3 shifted for energies, which are extrapolated from a Gaussian smearing of 0.2 eV. Each energy had a search for lower electronic states. rev-vdW-DF2's also tested for a magnet, and the other methods have spin only where it found one. Wavenumbers are with the slab held still, so by the reduced mass the stretch of a bond to one of its atoms is too low, by up to about half where that atom is much the lighter. Reactants and products are each at their lowest found, and apart, from runs that aren't among those timed here. For a metal complex that any cycle doses, a whole silane, H2, O2, O3 and N2O, that is only among the forms in which it lands from the gas. Free molecules and solids were relaxed in rev-vdW-DF2 too, in cells and meshes of their own, and each method has one cutoff for them and the slab. Atoms count as bonded within 1.22 times the sum of their covalent radii plus 0.1 Å, and hollows of different stacking aren't told apart.", "search": "The learned potential PET-MAD began 18 scans and 40 guesses with the bonds half made, and refined the lowest, which it also tried at 24 other places. Another learned potential climbed from 32 copies of the lowest tops. DFT tried 3 of the lowest paths, and a lower one may exist. Moves between sites and conformers are taken to be faster than the step. One calculator jumped between all these structures, which is the likely cause of any warning on its trajectory's energy.", "known_errors": ["Against 15 barriers of small molecules on Ru, Rh, Ir and NiAl, derived from measurements (three are those of functionals that match molecular beams, one of them RPBE), the mean absolute error was 0.41 eV (46% of the mean size) in rev-vdW-DF2, 0.50 (55%) in r²SCAN+rVV10, 0.35 (39%) in optB88-vdW and 0.16 (18%) in RPBE. On average rev-vdW-DF2 put the 7 from the gas 0.56 eV (77%) too low, the 5 splittings on the surface 0.29 eV (31%) too low and the 3 recombinations 0.28 eV (22%) too high. In rev-vdW-DF2, 29 differences between them of over 0.2 eV (0.87 on average) were 58% off, and 86% had the right sign. So rev-vdW-DF2 missed our pass mark (0.2 eV and 25%, with differences under 50% off and 85% right in sign). RPBE met it. Trends between faces are barely tested. No measured case had a halogen, a precursor or a large ligand, or was on Mo or a silicide.", "In all 26 whole reactions that were checked against tabulated enthalpies (of metal halides, carbonyls and RuO₄), all four methods put the way from the gaseous precursor to the film too far uphill, by a mean 1.6 to 1.9 eV a molecule (47% to 57% of the mean size). Their spread doesn't show this error, and how it's shared among the steps is unknown.", "A random 162 steps were searched again on PET-MAD alone, about three times as hard and from another seed. In rev-vdW-DF2 its top was over 0.1 eV lower (about 14% of a typical barrier) in 24, and that much higher in 11. Only 10 of the lower ones were converged saddles that lead to the products, and those were at most 0.5 eV lower.", "As a test of the program alone, VASP made r²SCAN+rVV10 single points on the same structures for 1099 steps of smaller fragments without spin. Its barriers differed from our DFT code's by a mean 0.004 eV (0.6% of their mean size), and by at most 0.03."], "outcome": "On the lowest proposed path DFT found no saddle, and its start relaxed straight to the products. The top is no stationary point: DFT relaxed it with its reacting coordinates held where PET-MAD's path was highest, and with springs on any other bond within the adsorbate that was about to part.", "top_above_the_reactants_eV": {"r²SCAN+rVV10": -0.13, "optB88-vdW": 0.16, "RPBE": 0.97}, "top_above_the_free_molecule_eV": {"r²SCAN+rVV10": -1.1, "optB88-vdW": -0.73, "RPBE": 1.42, "signs": "differ, but only by RPBE's"}, "reaction_energy_eV": {"rev-vdW-DF2": -1.1, "r²SCAN+rVV10": -1.9, "optB88-vdW": -0.82, "RPBE": 0.64, "range": "2.54 eV, 228% of their mean size (1.08 eV without RPBE)", "signs": "differ, but only by RPBE's"}, "rates": {"about": "By transition-state theory, at kT/h over the highest in free energy of the top and the two sides, with no tunnelling, diffusion or count of equivalent paths. Where two fragments meet, a constant is per site, and is to be multiplied by both coverages. The adsorbate's atoms vibrate harmonically on a rigid slab, with imaginary modes and those under 50 cm⁻¹ raised to that, which understates the entropy of what is loosely bound.", "°C": [200, 300, 400], "forward": {"rev-vdW-DF2_zero_point_change_to_the_top_eV": -0.04, "rev-vdW-DF2_prefactor_over_the_top_at_300_°C_per_s": "2.4e+11", "log10_rate_constant_per_s": {"rev-vdW-DF2": [10.6, 10.8, 10.9], "r²SCAN+rVV10": [13.0, 12.9, 12.7], "optB88-vdW": [10.2, 10.4, 10.5], "RPBE": [1.5, 3.3, 4.5], "range": [11.5, 9.6, 8.2], "range_without_RPBE": [2.8, 2.5, 2.2]}}, "backward": {"rev-vdW-DF2_zero_point_change_to_the_top_eV": 0.0, "rev-vdW-DF2_prefactor_over_the_top_at_300_°C_per_s": "4.7e+13", "log10_rate_constant_per_s": {"rev-vdW-DF2": [0.8, 3.0, 4.6], "r²SCAN+rVV10": [-5.3, -1.8, 0.5], "optB88-vdW": [3.3, 5.1, 6.3], "RPBE": [10.2, 10.8, 11.2], "range": [15.5, 12.6, 10.7], "range_without_RPBE": [8.6, 6.9, 5.8]}}, "from_the_gas": {"about": "Of an ideal gas that is trapped at every collision, and then either leaves or takes this step, on 15 sites a nm².", "collisions_per_site_and_s_at_10_Pa": [3500.0, 3100.0, 2900.0], "log10_chance_per_collision": {"rev-vdW-DF2": [-0.9, -1.7, -2.3], "r²SCAN+rVV10": [0.0, 0.0, 0.0], "optB88-vdW": [0.0, -0.3, -0.9], "RPBE": [-21.6, -18.9, -16.9], "range": [21.6, 18.9, 16.9], "range_without_RPBE": [0.9, 1.7, 2.3]}}}, "in_rev-vdW-DF2": {"apart": {"IrH(PF3)4*": "no bond to the slab", "Ir(PF3)4*": "Ir to 3 Ir; F to 1 Ir (×3); P to 1 Ir (×3)", "H*": "H to 1 Ir"}, "along_the_path": {"top": {"eV_against_the_top_on_the_structures_mesh": 0.0, "parting_Ir1–H18_Å": 2.34, "bonded": "Ir to 1 Ir; H to 2 Ir"}, "after": {"eV_against_the_top_on_the_structures_mesh": -2.42, "parting_Ir1–H18_Å": 3.99, "bonded": "Ir to 3 Ir; P to 1 Ir (×2); H to 2 Ir"}}, "at_the_top": {"bonds_to_the_slab_Å": {"Ir1–Ir(s)": [3.0], "H18–Ir(s)": [1.74, 1.92]}, "own_bonds_Å": {"Ir1–P3": 2.25, "F2–P3": 1.56, "P3–F4": 1.57, "P3–F5": 1.56, "Ir1–P7": 2.26, "F6–P7": 1.57, "P7–F8": 1.56, "P7–F9": 1.56, "Ir1–P11": 2.27, "F10–P11": 1.56, "P11–F12": 1.56, "P11–F13": 1.57, "Ir1–P15": 2.26, "F14–P15": 1.56, "P15–F16": 1.58, "P15–F17": 1.56}, "bader_charge_e": 0.2, "bader_charges_e": {"F2": -0.79, "P3": 2.48, "F4": -0.79, "F5": -0.79, "F6": -0.79, "P7": 2.49, "F8": -0.8, "F9": -0.8, "F10": -0.8, "P11": 2.48, "F12": -0.8, "F13": -0.79, "F14": -0.8, "P15": 2.47, "F16": -0.79, "F17": -0.8}, "work_function_eV": {"clean": 5.75, "with_it": 5.05}, "d_band_centre_of_the_bonded_atoms_when_clean_eV": -2.13, "largest_move_of_a_slab_atom_Å": 0.15, "wavenumbers_cm-1": "14i 3i 9 20 29 34 46 54 55 58 66 84 106 107 131 166 169 183 189 200 204 207 207 229 245 254 255 303 323 331 339 350 360 374 375 376 388 479 479 486 515 810 814 819 834 843 848 863 871 881 884 894 902 1344", "structure_Å": "Ir1 0.00 0.00 3.14; F2 -0.72 -3.22 3.60; P3 -1.18 -1.76 3.92; F4 -1.25 -1.89 5.48; F5 -2.71 -1.87 3.62; F6 -2.13 1.40 5.06; P7 -1.85 1.25 3.52; F8 -1.92 2.76 3.15; F9 -3.27 0.76 3.10; F10 1.94 -2.74 3.12; P11 1.86 -1.24 3.52; F12 3.29 -0.74 3.15; F13 2.10 -1.43 5.06; F14 2.74 1.91 3.37; P15 1.22 1.81 3.71; F16 1.34 2.03 5.26; F17 0.75 3.26 3.34; H18 -0.83 -1.16 1.28; Ir(s) -0.20 0.00 0.15; Ir(s) -1.59 -2.40 0.03"}}, "notes": ["IrH(PF3)4* is taken as it lands from the gas, with no full bond from its Ir to the slab. A form with one may be much lower, and may be the one in which it lands on another face.", "Whatever has over nine atoms other than H is in a wider cell than the rest. Each energy is taken against its own cell's clean slab.", "Another path has a saddle in rev-vdW-DF2, at +0.30 eV from this top.", "Past the top further bonds part, to give Ir(PF3)3* + PF3* + H*, so the path doesn't end at the equation's products, and any backward rate follows only from detailed balance.", "In RPBE the reactant lies above the free molecule at this structure, so that method's rates here mean little.", "In r²SCAN+rVV10 the top lies below the reactants or the products, so the barrier is only the rise to the higher of those."], "run_times": ["a search for a fragment's poses with the learned potential PET-MAD (168 atoms): 2,019 s on 16 vCPUs (AMD EPYC).", "a search for a step's saddles with the learned potential PET-MAD (168 atoms): 5,180 s on 16 vCPUs (AMD EPYC).", "rev-vdW-DF2 search for a saddle and its ends in our DFT code, with the learned potential PET-MAD choosing the steps, 2 runs (168 atoms): 1,527 to 5,334 s each on 16 vCPUs (AMD EPYC).", "rev-vdW-DF2 relaxation of a slab in our DFT code (150 atoms): 177 s on 16 vCPUs (AMD EPYC).", "a run of our DFT code that needed more memory, 2 runs (150 to 168 atoms): 260 to 355 s each on 16 vCPUs (AMD EPYC).", "rev-vdW-DF2 single point on a slab in our DFT code, with a search for lower electronic states, 2 runs (150 to 168 atoms): 962 to 1,094 s each on 32 vCPUs (AMD EPYC).", "r²SCAN+rVV10 single point on a slab in our DFT code, with a search for lower electronic states, 2 runs (150 to 168 atoms): 475 to 635 s each on 16 vCPUs (AMD EPYC).", "optB88-vdW single point on a slab in our DFT code, with a search for lower electronic states, 2 runs (150 to 168 atoms): 189 to 287 s each on 16 vCPUs (AMD EPYC, Intel Xeon).", "RPBE single point on a slab in our DFT code, with a search for lower electronic states, 2 runs (150 to 168 atoms): 123 to 247 s each on 16 vCPUs (AMD EPYC).", "rev-vdW-DF2 single point on a slab in our DFT code, with a search for lower electronic states (150 atoms): 111 s on 16 vCPUs (AMD EPYC).", "searches for saddles and their ends with a learned potential, and not DFT (168 atoms): 53 s on one shared H100.", "rev-vdW-DF2 force constants of an adsorbate by finite differences in our DFT code, 3 runs (168 atoms): 1,697 to 8,476 s each on 16 vCPUs (AMD EPYC, Intel Xeon)."]}